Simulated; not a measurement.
{"formula": "Nb12Ga3Ge", "space_group": "Pmmm", "property": "electric field gradients and quadrupole couplings", "method": {"name": "r²SCAN", "program": "dft", "known_error": "In our tests on 74 crystals, 83 quadrupole couplings of various elements lay typically 10% from the measured ones, and within 25% four times in five, though small ones can be far off."}, "notes": ["The gradients are for atoms at rest. Vzz is the tensor's principal value of largest size. A coupling is the size of eQVzz/h, for the isotope's tabulated quadrupole moment Q (Stone, IAEA, INDC(NDS)-0833, 2021). A site's number counts its element's sites in the structure's order."], "caution": "Some of these results are doubtful; see the notes after them.", "structure": {"cell": {"a": 5.158, "b": 5.158, "c": 10.313}, "sites": [["Nb", "2i", 0.2505, 0, 0], ["Nb", "2j", 0.2523, 0, 0.5], ["Nb", "2r", 0, 0.5, 0.1237], ["Nb", "2r", 0, 0.5, 0.3753], ["Nb", "4v", 0.5, 0.2509, 0.2511], ["Ga", "1f", 0.5, 0.5, 0], ["Ga", "2q", 0, 0, 0.2505], ["Ge", "1h", 0.5, 0.5, 0.5]], "relaxed_in": "r²SCAN", "starting_structure": "a calculated one from the Materials Project"}, "values": {"sites": {"Nb1": {"Vzz_1e21_V_per_m2": 11.6, "asymmetry": 0.07, "isotope": "93Nb", "quadrupole_coupling_size_MHz": 89.6, "highest_NQR_line_MHz": 14.9}, "Nb2": {"Vzz_1e21_V_per_m2": 10.5, "asymmetry": 0.1, "isotope": "93Nb", "quadrupole_coupling_size_MHz": 81.0, "highest_NQR_line_MHz": 13.5}, "Nb3": {"Vzz_1e21_V_per_m2": 12.6, "asymmetry": 0.01, "isotope": "93Nb", "quadrupole_coupling_size_MHz": 97.2, "highest_NQR_line_MHz": 16.2}, "Nb4": {"Vzz_1e21_V_per_m2": 9.82, "asymmetry": 0.05, "isotope": "93Nb", "quadrupole_coupling_size_MHz": 76.0, "highest_NQR_line_MHz": 12.7}, "Nb5": {"Vzz_1e21_V_per_m2": 11.1, "asymmetry": 0.02, "isotope": "93Nb", "quadrupole_coupling_size_MHz": 86.0, "highest_NQR_line_MHz": 14.3}, "Ga1": {"Vzz_1e21_V_per_m2": 0.35, "asymmetry": 0.92, "Vzz_axis": "along c", "isotope": "69Ga", "quadrupole_coupling_size_MHz": 1.46, "highest_NQR_line_MHz": 0.825}, "Ga2": {"Vzz_1e21_V_per_m2": -0.01}, "Ge": {"Vzz_1e21_V_per_m2": -0.38, "asymmetry": 0.45, "isotope": "73Ge", "quadrupole_coupling_size_MHz": 1.8, "highest_NQR_line_MHz": 0.294}}}, "ground_state": {"method": "r²SCAN", "program": "dft", "energy_above_hull_meV_per_atom": 50, "magnetic_order": "none"}, "notes_on_the_results": {"notes": ["At Ga1, a coarser mesh of k-points changes the gradient by 11%.", "At Ga2, a coarser mesh of k-points changes the gradient by 186%.", "By Löwdin's projections, Ga1's p orbital along the axis of Vzz holds 0.84 electrons, and the two across it 0.85 each on average; Ga2's p orbital along the axis of Vzz holds 0.84 electrons, and the two across it 0.84 each on average. These counts move charge from anions to cations, so they compare only between sites with like neighbours, and to about 0.03 electron. In our tests an imbalance of under 0.2 electron followed the gradient poorly.", "At Nb1, Nb2, Nb3, Nb4, Nb5 and Ge, a coarser mesh of k-points may change the gradient by up to a quarter, or by 0.04 × 10²¹ V/m² where it is small.", "At Ga2 the asymmetry comes out as 0.12, with Vzz along b, and 69Ga's coupling and highest NQR line as 0.052 and 0.026 MHz. Only Vzz is given as a value, and it shows only that the gradient is near zero, since in a metal so small a one may be mostly the k-mesh's noise.", "Where the asymmetry is near 1, Vzz's sign and axis say little."]}, "run_times": {"this_property": ["r²SCAN single point with electric field gradients, 2 runs (16 atoms): 26 s (320 k-points) and 32 s (648 k-points) on 16 vCPUs (Intel Xeon).", "r²SCAN single point (16 atoms, 320 k-points): 33 s on 16 vCPUs (Intel Xeon).", "Together these used 24 vCPU-minutes."]}}